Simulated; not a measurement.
{"formula": "Li2SmErSe4", "space_group": "P2/m", "property": "effective masses", "method": {"name": "r²SCAN without spin–orbit coupling or phonons, as the bare bands' conductivity masses, averaged over each edge's carriers at 300 K", "program": "Our DFT code and BoltzTraP2 26.3.1", "known_error": "We have no test with 4f electrons in the core, and in our tests against HSE06 with spin–orbit coupling, r²SCAN's mean masses were 8% off for the electrons of 12 semiconductors and 13% off for the holes of nine, which were mostly too light."}, "notes": ["A carrier's mass is the harmonic mean over directions.", "The distance to the next band is the least at one k-point, among the states within 0.1 eV of the edge.", "Real 4f levels, which are left out, can lie within the gap, and then take the place of a band edge.", "Coordinates of k are in the reciprocal axes of the conventional cell.", "The remaining notes are on the crystal's structure and ground state.", "Sm and Er are calculated as trivalent, with their 4f electrons held in the core, so those moments and levels are left out. Their PAW files are pslibrary's, regenerated with an added f projector that was set by agreement with VASP.", "Sm's empty 4f level may really lie below the conduction band, and narrow the gap.", "The gap in r²SCAN is typically 20 to 30% too narrow, by our tests."], "values": {"electron_mass_mₑ": 0.48, "electron_masses_by_direction_mₑ": {"along b": 0.43, "at 4° from c": 0.44, "at 4° from the normal to the bc plane": 0.58}, "electron_density_of_states_mass_mₑ": 0.81, "effective_density_of_conduction_states_at_300_K_per_cm3": 1.8e+19, "conduction_bottom_at": "zone-boundary point k = (0.5, 0.5, −0.5)", "distance_to_the_next_conduction_band_eV": 0.04, "hole_mass_mₑ": 0.77, "hole_masses_by_direction_mₑ": {"normal to the bc plane": 0.35, "along c": 1.9, "along b": 1.9}, "hole_density_of_states_mass_mₑ": 2.0, "effective_density_of_valence_states_at_300_K_per_cm3": 7.3e+19, "valence_top_at": "Γ", "distance_to_the_next_valence_band_eV": 0.04}, "structure": {"cell": {"a": 6.911, "b": 4.081, "c": 7.072, "beta": 109.93}, "sites": [["Li", "1a", 0, 0, 0], ["Li", "1f", 0, 0.5, 0.5], ["Sm", "1e", 0.5, 0.5, 0], ["Er", "1g", 0.5, 0, 0.5], ["Se", "2m", 0.2459, 0, 0.7418], ["Se", "2n", 0.2493, 0.5, 0.2564]], "relaxed_in": "r²SCAN", "starting_structure": "a calculated one from the Alexandria database"}, "ground_state": {"method": "r²SCAN", "program": "our DFT code", "energy_above_hull_meV_per_atom": 4, "magnetic_order_without_4f_moments": "none"}, "run_times": {"this_property": ["Our DFT code, r²SCAN single point with band energies, 3 runs (8 atoms, 54 k-points): from 5 s (bands at 1 k-point) to 12 s (bands at 78 k-points) on 4 vCPUs (Intel Xeon), summing to 24 s.", "Our DFT code, r²SCAN single point with band energies, 4 runs (8 atoms, 54 k-points): from 7 s (bands at 256 k-points) to 12 s (bands at 320 k-points) on 16 vCPUs (Intel Xeon), summing to 42 s.", "BoltzTraP2, band interpolation and Boltzmann transport (8 atoms, 5 bands, 599 irreducible k-points): 28 s on 4 vCPUs (AMD EPYC).", "Together these used 15 vCPU-minutes."]}}